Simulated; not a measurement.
{"formula": "AgNi2IO6", "space_group": "R3", "property": "refractive index and optical absorption", "method": {"name": "r²SCAN+U by independent particles, moved to HSE06's gap, without excitons, local fields, phonons or spin–orbit coupling", "program": "dft", "known_error": "We have no test on magnets, and in our tests on 54 other crystals with direct gaps over 1.2 eV, it missed the refractive index measured below the gap by 3% on average."}, "notes": ["The onsets share the error of HSE06's gap. In our tests on 44 magnetic insulators of 3d metals, HSE06 missed the measured gap, mostly an edge of absorption, by 0.7 eV on average, and was usually too wide.", "Coordinates of k are in the reciprocal axes of the conventional cell.", "The remaining notes are on the crystal's structure and ground state.", "In our tests on oxides of divalent Mn or Ni, the gap in r²SCAN with a U was mostly too narrow, by up to 1.8 eV.", "r²SCAN+U can choose the wrong magnetic order, or give one to a crystal that really has none."], "caution": "Some of these results are doubtful; see the notes after them.", "values": {"refractive_index_at_long_wavelengths": 2.15, "electronic_permittivity": 4.61, "refractive_index_at_589_nm": 2.28, "refractive_index_at_589_nm_by_polarisation": {"across c": 2.28, "along c": 2.29}, "birefringence_at_long_wavelengths": 0.007, "birefringence_at_589_nm": 0.008, "abbe_number": null, "onset_of_direct_absorption_at_1_per_μm_eV": 2.44, "onset_above_band_gap_eV": 0.5, "onset_of_direct_absorption_at_10_per_μm_eV": 3.1, "direct_absorption_at_589_nm_per_μm": 0.2, "efficiency_of_an_ideal_solar_cell_0.5_μm_thick_by_direct_absorption_percent": 12.6}, "structure": {"cell": {"a": 5.257, "c": 14.493}, "sites": [["Ag", "3a", 0, 0, 0], ["Ni", "3a", 0, 0, 0.2066], ["Ni", "3a", 0, 0, 0.723], ["I", "3a", 0, 0, 0.5268], ["O", "9b", 0.0215, 0.3555, 0.1265], ["O", "9b", 0.0837, 0.7197, 0.2774]], "relaxed_in": "r²SCAN+U (U = 2.4 eV on Ni)", "starting_structure": "a calculated one from the Alexandria database"}, "ground_state": {"method": "r²SCAN+U", "program": "dft", "energy_above_hull_meV_per_atom": 6, "magnetic_order": "ferrimagnetic"}, "notes_on_the_results": {"notes": ["Every transition is moved up by 1.13 eV, which makes the least direct gap 2.04 eV, as in HSE06. The band gap in HSE06 is 1.94 eV, and without phonons nothing is absorbed between the two.", "The transition across r²SCAN+U's least direct gap, at a point near k = (0, 0, 0.1), is weak: its Kane energy 2|p|²/m is 0.04 eV, as a mean over polarisations (0.06 across c and 0.00 along c). The first transition at that point whose mean Kane energy is 1 eV or more lies 1.17 eV higher.", "Direct absorption that is under 1 per μm, but can still matter in a thick piece, begins at the least direct gap of 2.04 eV.", "Some polarisation reaches 1 per μm at 2.37 eV, and at 2.54 eV all of them do, a spread of 0.17 eV. By axis, it is first reached at 2.37 eV across c and 2.54 eV along c.", "Up to 9 eV, the mean ε₂, smoothed by 0.1 eV, has peaks of 2.4 at 3.5 eV, 2.8 at 4.8 eV, 3.6 at 7.4 eV and 3.6 at 8.2 eV.", "Light of 589 nm lies above the direct gap, so the index there is the real part of a complex one, which we haven't tested and which can change fast with the wavelength. The mean index rises by 0.1162 from 656 to 486 nm, for an Abbe number of 11.0, which doesn't count, since the crystal absorbs at or near those wavelengths.", "Sunlight (AM1.5G) offers 16.1 mA/cm² above the band gap of 1.94 eV, of which a film 500 nm thick on a mirror, with no reflection at its front, absorbs 8.5 by direct transitions. With only the radiative loss of a perfect absorber with that gap, a film's efficiency would be 12.6%. That is as uncertain as the absorption near the edge.", "The shift exceeds the gap that it corrects, so the strength of the absorption near the edge is uncertain. Where that absorption is strong, the index is uncertain too, even at long wavelengths. In a magnet one shift for all transitions is crude, and those within an ion's own shell, which colour many such crystals, are missing. If p, d or f levels of I form a band edge, spin–orbit coupling mixes them, which can brighten a weak or forbidden transition, though not one that parity forbids, and can shrink the spread between polarisations.", "The remaining notes are on the crystal's structure and ground state.", "Its opposed Ni moments are equal, as in an antiferromagnet, and it counts as ferrimagnetic only because no symmetry relates their sites."]}, "run_times": {"this_property": ["HSE06 single point with band energies (10 atoms, 4×4×4 k-mesh, bands at 3 k-points, spin-polarised): 33 s on 16 vCPUs (AMD EPYC).", "r²SCAN+U single point with independent-particle optics (10 atoms, 392 k-points, 92 bands, k·p interpolation between the k-points, spin-polarised): 47 s on 16 vCPUs (Intel Xeon).", "r²SCAN+U single point with independent-particle optics (10 atoms, 392 k-points, 1 k-point for the optics, 24 empty bands, spin-polarised): 84 s on 16 vCPUs (Intel Xeon).", "Together these used 44 vCPU-minutes."]}}